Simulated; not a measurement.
{"formula": "SrNi2GeAs", "space_group": "I4mm", "property": "orbital make-up of the electronic states", "method": {"name": "r²SCAN, with Löwdin's projections of the states", "program": "our DFT code", "known_error": "In our tests on 61 crystals, our DFT code and VASP agreed within 0.05 eV on a centre and 1 point on a share nine times in ten, but another choice of orbitals often changes a share by 10 to 60% of itself, and typically moves a centre by 0.1 eV, or by 0.3 for an early metal's d and 0.7 for a metal's p."}, "notes": ["Our DFT code projects the states on free atoms' orbitals, made orthogonal by Löwdin's method, and our own script averages over energy, so counts and shares are approximate.", "A shell's centre is the mean energy of the middle 80% of its filled states, over all its element's atoms, and its marks are the means around their 10% and 90% points. Its count includes its share of the bonds, so a formally empty shell has one too.", "Energies are from the Fermi level, and states are counted down to −12 eV, or −17 for Ge 4s, Ge 4p, As 4s and As 4p. A shell may have gaps between its marks, so its centre is a mean and needn't be a level. Weight in a distant band can pull a mark far out, and the centre too.", "Densities of states are of both spins, and are converged to about 5%, except beside narrow peaks and in dips. Those at the Fermi level are averaged over about 0.1 eV, so beside a steep edge they take in its tail.", "The rest of the states lies in shells that aren't named, such as most elements' outer s, or in no orbital, as between the atoms. Most metals' empty p shells aren't projected on, so their neighbours' counts and shares take in part of that weight.", "The empty d shell of Sr is projected on for the shares, and not for the counts.", "The d shell of Sr is wide enough to take in part of the neighbours' states, so its weight at the Fermi level can be too high."], "values": {"filled_shells": {"Ni 3d": {"electrons_per_atom": 8.9, "centre_eV": -2.02, "lower_mark_eV": -3.5, "upper_mark_eV": -0.7}, "Ge 4s": {"electrons_per_atom": 1.6, "centre_eV": -9.01, "lower_mark_eV": -9.9, "upper_mark_eV": -4.3}, "Ge 4p": {"electrons_per_atom": 3.3, "centre_eV": -3.22, "lower_mark_eV": -5.4, "upper_mark_eV": -0.7}, "As 4s": {"electrons_per_atom": 1.7, "centre_eV": -11.71, "lower_mark_eV": -12.3, "upper_mark_eV": -6.9}, "As 4p": {"electrons_per_atom": 4.0, "centre_eV": -3.9, "lower_mark_eV": -5.5, "upper_mark_eV": -1.0}}, "states_at_the_fermi_level_per_eV_per_atom": 0.62, "mean_states_per_eV_per_atom_in_ranges_from_the_fermi_level": {"−1.5 to 0 eV": 0.76, "−0.3 to 0 eV": 0.69, "0 to 0.3 eV": 0.52, "0 to 1.5 eV": 0.39}, "shares_at_the_fermi_level_percent": {"Ni 3d": 51, "As 4p": 14, "Sr 4d": 14, "Ge 4p": 13, "Ge 4s": 1, "As 4s": 1, "the rest": 5}, "states_at_the_fermi_level_per_eV_per_atom_of_its_element": {"Sr 4d": 0.43, "Ni 3d": 0.79, "Ge 4s": 0.043, "Ge 4p": 0.41, "As 4s": 0.039, "As 4p": 0.43}}, "structure": {"cell": {"a": 4.14, "c": 10.34}, "sites": [["Sr", "2a", 0, 0, 0], ["Ni", "4b", 0, 0.5, 0.2487], ["Ge", "2a", 0, 0, 0.3566], ["As", "2a", 0, 0, 0.6392]], "relaxed_in": "r²SCAN", "starting_structure": "a calculated one from the Open Quantum Materials Database"}, "ground_state": {"method": "r²SCAN", "program": "our DFT code", "energy_above_hull_meV_per_atom": 38, "magnetic_order": "none"}, "notes_on_the_results": {"notes": ["Within 1.5 eV of the Fermi level the density of states, per eV and atom and averaged over about 0.1 eV, is highest (1.43) at the lower end of that range. Within 1.5 eV of the Fermi level it is lowest (0.33) at +0.75 eV."]}, "run_times": {"this_property": ["Our DFT code, r²SCAN single point with density of states, 2 runs (5 atoms, 9×9×9 k-mesh, 17×17×17 k-mesh for the density of states): 57 to 60 s each on 4 vCPUs (AMD EPYC).", "Of these, the runs added for the analysis of the shells (methods run: r²SCAN) used 3.8 vCPU-minutes.", "Of these, the runs added for the analysis of the Fermi level (methods run: r²SCAN) used 4.0 vCPU-minutes.", "A calculation may also rest on runs that weren't added for it."]}}